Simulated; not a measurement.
{"material": "amorphous Ca₃₆B₃₅Al₂₉ oxide", "nominal_atomic_percent": {"Al": 12.5, "B": 15.09, "Ca": 15.52, "O": 56.9}, "how_its_cells_were_made": "The learned potential PET-MAD-S 1.6 cooled 6 melts of about 102 atoms (starting temperature 3400 to 4100 K) at 93 to 110 K/ps, with its pressure corrected to DFT's, to 45% of their starting temperature, and then to 300 K in a few ps. VASP, in r²SCAN+rVV10 without spin, then relaxed each glass's atoms and volume at 0 K. Springs kept the hot anions from pairing. So fast a quench leaves more disorder than a real glass has, and the composition may really crystallise or unmix.", "cell": "Number 2 of 6. One cell's values scatter about the glass's.", "atoms_in_the_cell": {"Al": 12, "B": 16, "Ca": 16, "O": 58}, "structure": {"method": "A learned potential's quench, last relaxed in r²SCAN+rVV10 by our DFT code.", "cubic_cell_side_angstrom": 10.829, "positions_angstrom": {"Al": [[2.57, 4.05, 8.58], [5.81, 4.97, 3.98], [3.36, 6.24, 4.06], [0.3, 9.68, 7.96], [1.27, 8.75, 3.33], [6.54, 10.24, 3.07], [4.25, 8.96, 4.38], [9.74, 2.0, 2.65], [7.49, 6.8, 5.87], [9.83, 6.91, 0.05], [4.04, 0.85, 1.69], [0.61, 5.97, 2.87]], "B": [[0.8, 7.19, 8.54], [3.94, 0.76, 5.25], [7.14, 4.76, 7.86], [5.05, 8.4, 8.97], [7.24, 5.31, 10.33], [3.57, 6.56, 9.81], [7.4, 2.46, 8.08], [8.31, 8.58, 1.23], [8.1, 0.23, 0.97], [10.15, 2.03, 5.39], [4.24, 2.53, 10.53], [0.33, 3.89, 1.54], [9.97, 7.25, 4.6], [1.72, 10.38, 5.2], [1.3, 0.3, 2.74], [3.75, 4.4, 5.9]], "Ca": [[1.78, 10.11, 10.63], [9.13, 0.66, 8.77], [5.65, 0.03, 9.84], [6.51, 2.75, 1.29], [8.34, 5.4, 2.56], [6.81, 2.17, 5.02], [2.97, 8.23, 7.02], [10.1, 4.17, 9.48], [6.4, 10.1, 6.65], [2.91, 4.65, 0.81], [0.6, 4.9, 6.19], [5.56, 7.24, 1.4], [8.04, 7.78, 8.63], [9.5, 10.01, 5.31], [1.27, 1.66, 7.28], [2.26, 2.64, 3.94]], "O": [[1.27, 8.49, 8.89], [6.61, 5.07, 9.11], [2.56, 0.72, 5.56], [4.69, 9.49, 8.22], [4.03, 2.61, 1.13], [7.03, 6.16, 4.34], [0.73, 3.84, 0.29], [5.47, 2.22, 10.12], [1.17, 6.74, 7.32], [1.28, 4.37, 2.53], [7.81, 7.49, 1.8], [10.52, 8.28, 3.9], [10.48, 6.36, 1.52], [9.24, 1.99, 4.34], [10.36, 5.94, 4.29], [4.17, 7.3, 8.8], [1.98, 7.04, 3.18], [4.48, 1.9, 4.89], [4.51, 5.6, 2.91], [7.34, 10.59, 4.58], [7.82, 0.19, 10.52], [9.93, 1.25, 6.49], [6.08, 8.38, 9.86], [5.02, 4.59, 5.49], [4.61, 10.37, 5.37], [1.12, 9.85, 6.41], [9.42, 9.43, 7.74], [3.18, 2.93, 9.76], [8.4, 2.78, 8.95], [2.7, 4.88, 5.02], [0.45, 2.82, 5.31], [8.53, 5.85, 10.25], [0.58, 0.27, 8.93], [9.87, 3.65, 2.02], [6.68, 5.06, 0.69], [3.79, 10.77, 0.25], [2.76, 5.53, 9.43], [6.86, 3.5, 7.31], [7.06, 1.17, 7.72], [7.89, 9.85, 1.76], [5.32, 8.95, 3.03], [5.72, 0.73, 2.25], [0.76, 10.74, 4.18], [0.49, 1.38, 2.31], [0.91, 3.72, 8.11], [3.69, 6.81, 0.29], [9.18, 8.54, 0.16], [7.93, 5.63, 7.19], [1.21, 9.85, 1.99], [3.35, 3.81, 7.04], [10.75, 6.59, 9.4], [9.08, 7.55, 5.55], [2.71, 0.72, 2.83], [4.06, 7.4, 5.13], [6.74, 8.0, 6.84], [2.48, 9.27, 4.53], [6.78, 3.69, 3.33], [8.45, 1.33, 1.68]]}}, "density": {"method": "The volume that VASP's r²SCAN+rVV10 gave after the learned potential's quench.", "known_error": "It was 4% from the measured density (root mean square) in 45 oxide glasses and dense films.", "g_per_cm3": 2.7}, "thermal_conductivity": {"method": "Calculated by the harmonic theory of Allen and Feldman, in r²SCAN+rVV10 without spin, by our plane-wave PAW DFT code. That relaxed the cell's atoms again at its volume, to 0.003 eV/Å, and found its force constants by perturbation theory, at 500 eV and Γ. They were interpolated to 4×4×4 wavevectors, with the long-ranged forces of the Born charges. A mode's diffusivity sums its couplings to the others by the heat flux, and we gave that sum's delta function a Gaussian's standard deviation of 1.3 meV, which is four spacings of the lower half of the modes. The modes have Bose–Einstein statistics, and the structure is frozen at every temperature. Anharmonicity, the long free paths of sound waves, any electrons' heat and a film's interfaces are left out.", "known_error": "It usually reads low, and it failed its check on films. For about 55 bulk oxide glasses at room temperature, it gave a median 0.8 of the measured value, and 0.65 to 1.1 for eight in ten. About a quarter of those were measured as diffusivities, which we multiplied by our own heat capacities. For 19 oxide and nitride films the median was 0.8 too, but that range was 0.5 to 1.6, and it predicted the changes between one laboratory's films no better than assuming none. In–Zn and In–Ga–Zn oxides read 0.45 to 0.75, and no oxide of Hf or Zr could be checked. Other temperatures are nearly unchecked, and the cold values can be much lower still, as Si₃N₄'s was at 100 K.", "at_300_k_w_per_m_k": 0.844, "along_x_y_and_z_at_300_k_w_per_m_k": [0.813, 0.864, 0.855], "by_temperature_w_per_m_k": {"100 K": 0.477, "150 K": 0.637, "200 K": 0.735, "250 K": 0.799, "300 K": 0.844, "400 K": 0.9, "500 K": 0.934, "600 K": 0.955}}, "dielectric_response": {"method": "Perturbation theory in r²SCAN+rVV10 by our DFT code, on a shifted 2×2×2 mesh, with the ions' part from the harmonic modes at Γ. One soft mode can dominate that part in a cell.", "known_error": "These weren't themselves checked against measurements. In 356 oxide cells both constants were a median 2% above those of a method in VASP, whose static constant erred by about 25% against measured oxides. That one was 1.6 to 1.8 times too high for five of nine films with much La or Zr, and only 0.4 to 0.6 of the four highest measured constants, those of Nb₂O₅, SrTa₂O₆, LaLuO₃ and a bismuth borate.", "electronic_dielectric_constant": 2.69, "static_dielectric_constant": 8.31, "mean_born_charges_e": {"Al": 2.61, "B": 2.12, "Ca": 2.33, "O": -1.77}}, "run_times": ["r²SCAN+rVV10 relaxation, perturbation theory with a field and Allen–Feldman sums in our DFT code (102 atoms): 393 s on 16 vCPUs (AMD EPYC)."]}